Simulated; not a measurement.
{"formula": "FeIr7", "space_group": "Fm-3m", "property": "surface energy and work function", "of": {"face": "(1 0 0)", "terminations": ["4 Ir, with FeIr3 at 1.91 Å beneath it as cut", "FeIr3, with 4 Ir at 1.91 Å beneath it as cut"]}, "method": {"name": "r²SCAN on a slab", "program": "dft", "known_error": "In our r²SCAN tests on four faces of Fe and Ni, work functions were 0.25 to 1.0 eV too low, and Fe's mean surface energy matched measurement; other magnets' are untested."}, "notes": ["The slab was started in the crystal's magnetic order, and no other was tried at the face.", "The surface stress is rough: in our test on one face of a metal, it went from 0.8 to 1.9 N/m with the mesh and the thickness.", "The moments are sizes, for each element's outermost atoms, however deep those lie. Each is within a sphere whose radius is about 0.4 of its atom's shortest bond, so a change in that bond at the face changes the value by that alone.", "The cut breaks 40.8 Ir–Ir (2.71 Å) and 13.6 Fe–Ir (2.71 Å) bonds per nm², for the two new faces together.", "The slab's two sides differ, so its energy and stress are their means, and any pair of numbers is in the order of the terminations.", "The slab is bare and stoichiometric. A learned potential (PET-OMat) chose its cut and starting positions, from which r²SCAN relaxed it, with its middle held. A reconstruction may have been missed, and no other thickness was tried.", "The values leave out spin–orbit coupling.", "The remaining notes are on the crystal's structure and ground state.", "r²SCAN can give a metal moments that are too large, or that the real one lacks, and can choose the wrong order."], "caution": "The crystal's structure or ground state is in some doubt; see the notes after the results.", "structure": {"cell": {"a": 7.657}, "sites": [["Fe", "4a", 0, 0, 0], ["Ir", "4b", 0.5, 0.5, 0.5], ["Ir", "24d", 0, 0.25, 0.25]], "relaxed_in": "r²SCAN", "starting_structure": "a calculated one from the Alexandria database", "slab": {"atoms": 32, "thickness_A": 15.3, "surface_cell": {"a": 5.42, "b": 5.42, "gamma": 90.0}}}, "values": {"mean_surface_energy_J_per_m2": 3.1, "work_function_eV": [5.56, 5.35], "mean_tensile_surface_stress_averaged_over_directions_N_per_m": 3.5, "outer_atoms_move_out_from_slab_middle_A": [{"Ir": -0.09}, {"Fe": -0.04, "Ir": -0.08}], "moment_within_spheres_of_topmost_atoms_μB": [{"Fe": 3.36}, {"Fe": 3.41}], "their_moment_within_spheres_in_the_crystal_μB": [{"Fe": 3.39}, {"Fe": 3.39}]}, "ground_state": {"method": "r²SCAN", "program": "dft", "energy_above_hull_meV_per_atom": 0, "magnetic_order": "antiferromagnetic"}, "notes_on_the_results": {"notes": ["The remaining notes are on the crystal's structure and ground state.", "In its magnetic order, a distortion strains the crystal by up to 0.3%, which is averaged out in the structure that is given."]}, "run_times": {"this_property": ["The learned potential PET-OMat, first guess at the structure, which DFT may not use (16 atoms): 9 s on 4 vCPUs (Intel Xeon).", "The learned potential PET-OMat, screening and relaxations of candidate slabs, 3 runs (at most 96 atoms): from 25 s (1 face) to 41 s (7 faces) on 16 vCPUs (Intel Xeon), summing to 92 s.", "r²SCAN relaxation in a fixed cell, 3 runs (spin-polarised, cell with vacuum, 4 steps): from 57 s (32 atoms, 49 k-points) to 4.6 min (48 atoms, 28 k-points) on 16 vCPUs, summing to 7.3 min.", "r²SCAN relaxation in a fixed cell (32 atoms, 35 k-points, spin-polarised, cell with vacuum, 5 steps): 6 s on one H100 GPU.", "r²SCAN single point (48 atoms, 60 k-points, spin-polarised, cell with vacuum): 9 s on one H100 GPU.", "r²SCAN single point, 5 runs (spin-polarised): from 32 s (16 atoms, 900 k-points) to 2.9 min (32 atoms, 80 k-points, cell with vacuum) on 16 vCPUs (AMD EPYC), summing to 6.9 min.", "r²SCAN single point (32 atoms, 80 k-points, spin-polarised, cell with vacuum): 8.4 min on 4 vCPUs (Intel Xeon Platinum 8488C).", "Together these used 4.8 vCPU-hours and 15 s of an H100.", "These runs were for 4 cuts of its faces together."]}}